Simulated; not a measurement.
{"formula": "YB6", "space_group": "Pm-3m", "property": "the elastic constants, and the bulk, shear and Young's moduli", "method": {"name": "small strains, starting from the crystal as relaxed in SCAN", "program": "VASP 6.6.1", "run_in": "SCAN", "as_run": ["VASP strained the relaxed crystal, in SCAN."], "in_general": "The cell is strained slightly along each independent direction, its atoms are relaxed, and the elastic constants are read from the stresses, in the ground state's own method and magnetic order. The moduli are Hill's means for a dense polycrystal at 0 K. They say how a perfect crystal gives at first, and nothing of when it yields or breaks. Our DFT code, VASP or ABINIT gives the forces and stresses, and our own scripts fit the constants to them. Outside our DFT code they also relax the atoms, and they correct VASP's stress for its cutoff."}, "notes": ["VASP strained the relaxed crystal, in SCAN."], "caution": "Some of these results are doubtful; see the notes after them.", "structure": {"cell": {"a": 4.081}, "sites": [["Y", "1a", 0, 0, 0], ["B", "6f", 0.1989, 0.5, 0.5]], "relaxed_in": "SCAN", "starting_structure": "a calculated one from the Materials Project"}, "values": {"bulk_modulus_in_GPa": 182, "shear_modulus_in_GPa": 86, "Young's_modulus_in_GPa": 223}, "notes_on_the_results": {"notes": ["Elastic constants in GPa (atoms relaxed under strains of about 2%): C₁₁ = 487, C₁₂ = 29.0, C₄₄ = 38.4.", "A polycrystal, by Hill's mean: bulk modulus 182 GPa, shear modulus 86.1 GPa, Young's modulus 223 GPa, Poisson's ratio 0.30. The crystal is so anisotropic that the mean is only a rough guide, since Reuss's and Voigt's bounds put the shear modulus between 57.6 and 115 GPa."]}, "run_times": {"this_calculation": ["The learned potential PET-OMat, finite-difference Hessian to precondition DFT's relaxation, 2 runs (7 atoms): 7 to 8 s each on 4 vCPUs (Intel Xeon).", "VASP, SCAN relaxation in a fixed cell for the elastic constants, 2 runs (7 atoms, 17×17×17 k-mesh, 3 steps): 5.3 to 7.5 min each on 16 vCPUs.", "Together these used 3.4 vCPU-hours."]}}